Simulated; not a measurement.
{"property": "capture of carriers at a defect's level", "host": "α-quartz SiO₂", "formula": "SiO2", "space_group": "P3_221", "defect": "S on a site of O next to Zr on a site of Si", "symbol": "S_O–Zr_Si", "level": "(+2/+1)", "method": "Every value is calculated by DFT, and not measured, in our plane-wave PAW DFT code. Each is under its method's name: the screened hybrid HSE06; DD-r²SCAN, which is r²SCAN with a share of 1/ε∞ = 0.417 of unscreened exact exchange; the middle-range hybrid HISS; or plain r²SCAN, whose gap is too narrow. The cell has 144 sites, on r²SCAN's lattice, with one mean-value k-point and smooth cutoffs centred on 510 eV (HSE06 and HISS) and 540 eV (DD-r²SCAN and r²SCAN). Each charge's start came from a search of many sites, shapes and spins in r²SCAN and HSE06, on an earlier build. HSE06 relaxed those starts. To find two states that a downhill path joins, one charge's structure is then given the other charge and relaxed. Each method relaxed both states at those spins, and followed each along the line through the minima, with closed shells kept unpolarised. Lower electronic states were searched for at both minima's structures, and not at the other points. The points take a looser SCF tolerance than the default, which moved a test's energy by under 0.2 meV. Where the carrier leaves its orbital on the defect, the difference of the two curves is extended as a straight line. Levels have Kumagai and Oba's correction (Phys. Rev. B 89, 195205), and count from that method's own band edges. The ions beyond the cell are added, as a second vibration that a point charge displaces, to the relaxation energies, Huang–Rhys factors, light, barriers and cross-sections. Cross-sections follow Alkauskas, Yan and Van de Walle (Phys. Rev. B 90, 075202), on each method's anharmonic curves. All take HSE06's electron–phonon coupling with the bands within 26 meV of the edge, uncorrected for the cell's charge, and a point charge's Sommerfeld factor at HSE06's harmonic mean mass. That analysis is by our own code. There is no spin–orbit coupling, dispersion term, vibrational entropy or narrowing of the gap by vibrations.", "lab_check": {"result": "This kind missed most of the marks that were set before it was compared with measurements. Only its levels passed. The figures are HSE06's, mostly for Si, Ge and GaN, and no gate oxide or silicon nitride was checked.", "levels": "Passed in HSE06 and DD-r²SCAN, and missed in the other two. 55 of 57 were found, and missed by 0.13 eV on average (10% of the gap), and by up to 0.67. DD-r²SCAN's missed by 0.13, HISS's by 0.18 and r²SCAN's by 0.28. Differences within a host missed by 0.14 eV, which is 90% of their mean size, though those over 0.2 eV had the right sign in 93% of pairs. The only three in oxides (Ga₂O₃ and ZnO) were all about 0.4 eV too shallow (34 to 71% of their depth). HSE06's gaps of GaN and AlN are 8% too narrow, and the other hybrids' 5 to 16% too wide. Oxides' gaps may be further off.", "relaxation_energies": "Missed. 20 were too large by 0.17 eV on average (53% of the measured mean), as an offset and not a factor, and the other hybrids' were larger still. In GaN about 0.07 eV of that comes from how the measured ones are defined. Changes within a host were good to 28%, and those over 0.1 eV had the right sign in 96% of pairs. Ten phonon energies were 37% too low, largely as they leave out the ions beyond the cell.", "light": "Missed. All 16 energies were too low, by 0.45 eV on average (17%; DD-r²SCAN's missed by 12% and HISS's by 11%) and by up to 1.3 in ZnO, though changes over 0.2 eV within a host all had the right sign. Ten widths in GaN were within 11% on average, but their order was unreliable.", "cross_sections": "Missed badly. 30 of 44 got a value. The 16 that release under three times their relaxation energy were off by a median factor of 10, and by up to 10⁵. The other 14 were off by a median factor of about 6,000, and by up to 10¹⁰ or more, nearly all too low, as were all 7 at attractive centres.", "barriers": "Missed. The cross-sections' own had a value for only 11, which missed by 0.02 eV on average, or as much as their size. Of the 16 classical barriers on the curves, 8 were under 0.1 eV, and the rest were 0.12 to 2.3 eV. So a high barrier or a small cross-section here doesn't show that the real capture is slow."}, "known_error": "A random sample, of 69 levels of 25 defects, was repeated in HSE06 in a cell about twice as large, at one k-point. In gaps over 2 eV the levels moved by 0.3% of the gap on average, the relaxation energies by 1.5% of their mean and the barriers by 5% of theirs. In narrower gaps those were 1.3%, 7% and 27%, the last mostly in a few cases. Cross-sections typically moved under twofold, but at worst by over 10⁵ (in Ge). By the later, fuller set of those repeats, about one in nine distances between the minima, and one in seven Huang–Rhys factors, moved by 10% or more. Searching 26 crossings in all coordinates changed their barriers by about 20% of their mean, and lowered 5 by over 0.1 eV. In a small cell, VASP's HSE06 repeated 172 sums of the two relaxation energies to 0.3% of their mean in the wider gaps, and to 0.5% in the narrower. In one more it ended in another electronic state, and was 55% higher. A barrier that rests on an extended curve is rough. Searching 61 defects again, with three times the random moves, found a lower state at 7 of their 183 stable charges (4%).", "definitions": "Q is the mass-weighted distance along the straight line from the higher charge's minimum (x = 0) to the lower's (x = 1). A charge's relaxation energy is its energy at the other's structure above its own minimum. Its phonon energy is from the cell's curvature along Q about that minimum, and its Huang–Rhys factor counts the phonons in its relaxation. A barrier on the curves is the least classical energy at which the two states meet, with the carrier at its band's edge. Tunnelling or a crossing off the line can make a real activation energy far lower, and a repulsive centre's field adds to it. Marcus's is (released − λ)²/4λ, for the mean relaxation energy λ, where the two are within twofold. A capture is inverted if it releases more than the final charge's relaxation energy. Light's energies are vertical ones, between the level and that band's edge. They're given where they lie in the gap and both charges keep the carrier on the defect, and don't show that it glows. A width is at half height, for a Gaussian. It takes one vibration along the line for all those in the cell, and so is narrower than they would give wherever soft and stiff ones both take part. A cross-section is for direct capture by many phonons alone, into one final structure, and is the coefficient over √(3kT/m), with the density-of-states mass. It leaves out capture through excited or hydrogen-like states, other vibrations, Auger capture and light, so a real one can be far larger. The carrier is taken to be in its band, though many oxides trap holes by themselves. A host's atom between the sites, with an empty site beside it, has sometimes just swung aside by about 1 Å, with its bonds whole. A small v is a vacancy.", "notes_with_values_in_HSE06_unless_they_name_another_method": ["Some of these results are doubtful; see the notes after them."], "band_gap_eV": {"HSE06": 7.82, "DD-r²SCAN": 10.58, "HISS": 8.97, "r²SCAN": 6.61}, "level_above_valence_band_eV": {"HSE06": 0.95, "DD-r²SCAN": 2.23, "HISS": 1.45, "r²SCAN": 0.01}, "distance_between_the_minima_u½Å": {"HSE06": 7.41, "DD-r²SCAN": 7.97, "HISS": 7.78, "r²SCAN": 7.15}, "longest_move_of_an_atom_Å": {"HSE06": 0.69, "DD-r²SCAN": 0.73, "HISS": 0.73, "r²SCAN": 0.67}, "part_of_each_relaxation_energy_from_ions_beyond_the_cell_eV": 0.33, "states": [{"charge": 2, "net_spin_μB": 0, "structure_in_HSE06": "One Zr lies between the sites, with 5 O at 1.87 to 2.42 Å and 1 S at 2.65 Å. One S lies 0.93 Å from a 2-fold site of O, with 1 O at 1.75 Å, 1 Si at 2.33 Å and 1 Zr at 2.65 Å. A 4-fold site of Si is empty, 1.40 Å from the Zr and 1.32 Å from the S. Those two atoms are 2.65 Å apart.", "relaxation_is_a_rough_one_from_an_extended_curve_in": "r²SCAN", "relaxation_energy_eV": {"HSE06": 2.19, "DD-r²SCAN": 2.55, "HISS": 2.48, "r²SCAN": 1.62}, "phonon_energy_meV": {"HSE06": 40, "DD-r²SCAN": 41, "HISS": 41, "r²SCAN": 37}, "Huang_Rhys_factor": {"HSE06": 49.0, "DD-r²SCAN": 57.0, "HISS": 55.0, "r²SCAN": 38.0}}, {"charge": 1, "net_spin_μB": 1, "structure_in_HSE06": "One Zr lies between the sites, with 5 O at 1.90 to 2.58 Å and 1 S at 2.75 Å. One S lies 0.47 Å from a 2-fold site of O, with 1 Si at 2.13 Å and 1 Zr at 2.75 Å. A 4-fold site of Si is empty, 1.26 Å from the Zr and 1.51 Å from the S. Those two atoms are 2.75 Å apart.", "relaxation_energy_eV": {"HSE06": 3.52, "DD-r²SCAN": 3.99, "HISS": 3.89, "r²SCAN": 3.36}, "phonon_energy_meV": {"HSE06": 20, "DD-r²SCAN": 21, "HISS": 21, "r²SCAN": 20}, "Huang_Rhys_factor": {"HSE06": 160.0, "DD-r²SCAN": 180.0, "HISS": 180.0, "r²SCAN": 150.0}}], "electron_capture": {"reaction": "S_O–Zr_Si(+2) + e⁻ → S_O–Zr_Si(+1)", "centre": "attractive", "energy_released_eV": {"HSE06": 6.88, "DD-r²SCAN": 8.35, "HISS": 7.53, "r²SCAN": 6.6}, "barrier_rests_on_an_extended_curve_in": "HSE06, DD-r²SCAN, HISS and r²SCAN", "barrier_on_the_curves_eV": {"DD-r²SCAN": "over 2.5"}, "Marcus's_barrier_eV": {"HSE06": 1.41, "DD-r²SCAN": 1.98, "HISS": 1.48}, "emitted_light_eV": {"HSE06": 3.36, "DD-r²SCAN": 4.36, "HISS": 3.63, "r²SCAN": 3.24}, "its_width_at_0_K_eV": {"HSE06": 0.77, "DD-r²SCAN": 0.79, "HISS": 0.79, "r²SCAN": 0.77}, "doubts_on_the_cross_section": "An attractive centre often captures much faster through its hydrogen-like states.", "direct_multiphonon_cross_section_at_300_K_cm²": {"HSE06": "under 1e-24", "DD-r²SCAN": "under 1e-24", "HISS": "under 1e-24", "r²SCAN": "under 1e-24"}, "in_HSE06": {"coupling_eV_per_u½Å": 0.014, "coupling_taken_at": "S_O–Zr_Si(+1)", "Sommerfeld_factor_at_300_K": 51.0}}, "hole_capture": {"reaction": "S_O–Zr_Si(+1) + h⁺ → S_O–Zr_Si(+2)", "centre": "repulsive", "energy_released_eV": {"HSE06": 0.95, "DD-r²SCAN": 2.23, "HISS": 1.45, "r²SCAN": 0.01}, "barrier_on_the_curves_eV": {"DD-r²SCAN": 0.05}, "Marcus's_barrier_eV": {"HSE06": 0.32, "DD-r²SCAN": 0.08, "HISS": 0.24}, "absorbed_light_that_frees_the_carrier_eV": {"HSE06": 4.47, "DD-r²SCAN": 6.22, "HISS": 5.34, "r²SCAN": 3.37}, "no_cross_section": "No usable electron–phonon coupling was obtained."}, "agreement_between_methods": {"the_level_lies": {"in the gap's lower half": "HSE06, DD-r²SCAN, HISS and r²SCAN"}, "the_lower_barrier_on_the_curves_is": {"the hole's": "HSE06, DD-r²SCAN, HISS and r²SCAN"}, "the_electron's_capture_is": {"inverted": "HSE06, DD-r²SCAN, HISS and r²SCAN"}, "the_hole's_capture_is": {"not inverted": "HSE06, DD-r²SCAN, HISS and r²SCAN"}, "range_of_λ_among_the_hybrids_as_percent_of_its_mean": 13}, "atoms_in_HSE06": {"orbital_that_takes_the_carrier": "By Löwdin's projections at x = 0.5 and one k-point, which can make like atoms differ, it has 65% on S1 (mostly p) and 20% on O1 (mostly p), and 1% on the half of the atoms that is furthest from the defect.", "bonds_and_near_distances_that_change_most_Å_from_+2_to_+1": ["O1–S1 1.749 → 2.820", "O1–Zr1 2.213 → 1.937", "Si1–S1 2.334 → 2.133", "O4–Zr1 2.424 → 2.577", "Si2–O1 1.745 → 1.611", "Zr1–S1 2.655 → 2.746"], "columns": "atom | place at x = 0, in Å from the defect's middle | move to x = 1, in Å | moments at x = 0 and 1, in μB | Bader charges likewise", "nearest_atoms": ["Zr1 | -1.17 0.22 -0.63 | 0.18 -0.02 -0.06 | 0.00 0.01 | 2.65 2.67", "S1 | 1.15 -0.04 0.65 | -0.06 -0.33 0.38 | 0.00 0.81 | -0.07 -0.68", "O1 | 1.00 0.30 -1.06 | -0.32 0.28 -0.54 | 0.00 0.03 | -1.32 -1.47", "O2 | -1.51 1.23 0.91 | 0.17 0.03 -0.05 | 0.00 0.01 | -1.43 -1.47", "O3 | -1.26 -1.66 -0.64 | -0.07 -0.01 -0.10 | 0.00 0.00 | -1.43 -1.47", "Si1 | 1.55 -2.16 1.53 | -0.02 -0.15 0.25 | 0.00 0.04 | 3.21 3.24", "O4 | -3.55 0.46 -0.98 | 0.02 0.00 -0.02 | 0.00 0.00 | -1.65 -1.67", "Si2 | 1.66 1.73 -1.82 | -0.19 0.20 -0.18 | 0.00 0.00 | 3.33 3.34", "O5 | 0.52 2.13 -2.89 | 0.00 0.49 -0.25 | 0.00 0.00 | -1.67 -1.67"]}, "curves_in_HSE06": {"columns": "x | Q in u½Å | the cell's energy in eV above its own minimum, of S_O–Zr_Si(+2) | of S_O–Zr_Si(+1). Brackets mark a point that the curve leaves out, as one charge's electrons are changing their state there or before it, and a dash one that wasn't obtained.", "points": ["-0.38 | -2.79 | 2.665 | –", "-0.30 | -2.22 | 1.451 | –", "-0.21 | -1.58 | 0.629 | –", "-0.15 | -1.13 | 0.286 | (4.409)", "0.00 | 0.00 | 0.000 | 3.186", "0.17 | 1.23 | 0.195 | 2.011", "0.33 | 2.47 | 0.588 | 1.202", "0.50 | 3.70 | 1.003 | 0.657", "0.67 | 4.94 | 1.363 | 0.293", "0.83 | 6.17 | 1.646 | 0.075", "1.00 | 7.41 | 1.862 | 0.000", "1.23 | 9.10 | 2.206 | 0.144", "1.47 | 10.87 | 2.752 | 0.601", "1.71 | 12.68 | (3.592) | 1.408", "1.96 | 14.52 | (4.801) | 2.623"]}, "host_crystal": {"primitive_cell_Å": ["4.9192 0.0000 0.0000", "-2.4596 4.2602 0.0000", "0.0000 0.0000 5.4160"], "supercell_matrix": [[-2, 1, 0], [-2, -3, 0], [2, 1, 2]], "nearest_image_Å": 13, "means_over_directions_in_r²SCAN": {"optical_permittivity": 2.4, "static_permittivity": 4.5, "mean_longitudinal_optical_phonon_meV": 124}, "masses_of_one_band_and_valley_in_HSE06": {"electron": {"density_of_states": 0.49, "harmonic_mean": 0.49}, "hole": {"density_of_states": 4.2, "harmonic_mean": 3.0}}}, "notes_on_the_results": {"notes_with_values_in_HSE06_unless_they_name_another_method": ["This S_O–Zr_Si(+2) lies 0.52 eV above the lowest that was found at that charge, and so is metastable. The level between the two charges' lowest states is at 1.47 eV from the valence band's edge.", "In S_O–Zr_Si(+2), Zr has left its site.", "At the other charge's structure S_O–Zr_Si(+2) has a lower electronic state than the one whose values are given: by 0.63 eV in HSE06 (net spin 2 μB), 1.07 eV in DD-r²SCAN (net spin 2 μB) and 0.85 eV in HISS (net spin 2 μB).", "In S_O–Zr_Si(+1), Zr has left its site.", "In HSE06, DD-r²SCAN, HISS and r²SCAN an atom moves by over 0.6 Å, so one straight vibration describes the change only roughly.", "A level that involves a strongly relaxed state can depend on the cell. "]}, "run_times": ["HSE06 relaxation and search for lower electronic states in our DFT code, 4 runs (144 atoms): 20 to 37 s each on one H100.", "HSE06 in our DFT code: both charges' relaxations, the points of both curves, and the searches for lower electronic states (144 atoms): 161 s on one H100.", "HSE06 relaxation of the perfect supercell, and band edges in the primitive cell, in our DFT code (144 atoms): 15 s on one H200.", "HSE06 electron–phonon couplings with the band edges in our DFT code (144 atoms): 122 s on one H100.", "DD-r²SCAN in our DFT code: both charges' relaxations, the points of both curves, and the searches for lower electronic states (144 atoms): 277 s on one H100.", "DD-r²SCAN relaxation of the perfect supercell, and band edges in the primitive cell, in our DFT code (144 atoms): 14 s on one H200.", "HISS in our DFT code: both charges' relaxations, the points of both curves, and the searches for lower electronic states (144 atoms): 257 s on one H100.", "HISS relaxation of the perfect supercell, and band edges in the primitive cell, in our DFT code (144 atoms): 24 s on one H200.", "r²SCAN in our DFT code: both charges' relaxations, the points of both curves, and the searches for lower electronic states (144 atoms): 697 s on 32 vCPUs (AMD EPYC 9755).", "r²SCAN relaxation of the perfect supercell, and band edges in the primitive cell, in our DFT code (144 atoms): 10 s on 32 vCPUs (AMD EPYC)."]}